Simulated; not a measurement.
{"formula": "K3NaTl2Cl6", "space_group": "C2/m", "property": "Bader charges", "method": {"name": "r²SCAN+rVV10, with Bader's analysis of the density", "program": "our DFT code", "known_error": "In our tests on over 100 crystals, our DFT code's and VASP's mean charges of an element differed by 0.01 e in the median, and by about 0.3 e at most, in perchlorates, where our DFT code's match a calculation with all the electrons."}, "notes": ["A Bader charge is not an oxidation state: in a salt it's usually smaller, and in an alloy it also counts how the atoms share the space.", "Our own script averages the atoms' charges, and gives any maximum of the density on a bond between two like atoms of a non-metal or metalloid to those atoms.", "The values leave out spin–orbit coupling.", "The remaining notes are on the crystal's structure and ground state.", "Without spin–orbit coupling, the gap in r²SCAN+rVV10 of a halide of Tl or Pb is typically about 10% too narrow.", "With spin–orbit coupling a gap in r²SCAN+rVV10 is usually too narrow, so it needn't be nearer the real one than the gap without."], "structure": {"cell": {"a": 7.636, "b": 13.194, "c": 7.496, "beta": 109.92}, "sites": [["K", "2a", 0, 0, 0], ["K", "4g", 0, 0.3271, 0], ["Na", "2d", 0, 0.5, 0.5], ["Tl", "4h", 0, 0.1645, 0.5], ["Cl", "4i", 0.2742, 0, 0.7468], ["Cl", "8j", 0.2367, 0.3448, 0.7457]], "relaxed_in": "r²SCAN+rVV10", "starting_structure": "a calculated one from the Alexandria database"}, "values": {"mean_charges_e": {"K": 0.85, "Na": 0.9, "Tl": 0.71, "Cl": -0.81}, "mean_basin_volumes_Å3": {"K": 21.1, "Na": 10.2, "Tl": 31.8, "Cl": 36.3}}, "ground_state": {"method": "r²SCAN+rVV10", "program": "our DFT code", "energy_above_hull_meV_per_atom": 32, "magnetic_order": "none"}, "run_times": {"this_property": ["Our DFT code, r²SCAN+rVV10 single point with Bader charges (12 atoms, 5×5×5 k-mesh): 12 s on 16 vCPUs (Intel Xeon)."]}}